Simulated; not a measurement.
{"material": "amorphous Ti₀.₉Zr₀.₁O₁.₇₁N₀.₁₉ on SiGe", "family": "amorphous insulators on silicon, germanium and other cubic channels", "design": {"channel": "SiGe", "host": "Ti", "guest": "Zr", "share": 0.1, "nitrogen": 0.1}, "what": "one cell of amorphous Ti₀.₉Zr₀.₁O₁.₇₁N₀.₁₉", "formula": "Ti32Zr4N6O63", "method": "Quenched from the melt with the learned potential PET-MAD, which also gave the vibrations, and relaxed with its cell in r²SCAN (our DFT code). The gap with vibrations is from one snapshot, so its difference from the gap at rest is noisy. A gap is at Γ. It passes over one filled level for every 20 anions, and up to as many empty ones that are spread over fewer than ten atoms. The number of empty levels that are passed over is 0 in r²SCAN, 0 in HSE06, and in dielectric-dependent PBE0 0 at rest and 1 in the snapshot. So those four gaps may not all end on the same level. With no empty level passed over in each, and the same filled ones, the gaps would be 2.72, 3.73, 4.08 and 3.80 eV. Our DFT code is version 0.2.0, and VASP is version 6.6.1, in our patched build r10. PET-MAD gives forces in two ways, as the gradient of its energy and by a quicker direct prediction, which needn't agree with it. This cell was quenched with the gradient, and the glasses in the method's own check against measurements with the direct forces. The optical permittivity is from r²SCAN in VASP.", "check_against_measurements": {"summary": "This method failed its check, against internal photoemission from one group on 12 channels and photoemission from seven groups on silicon. Between channels, a change in the insulator's conduction edge over the channel's valence edge was 0.68 eV off (root mean square), where 0.5 was allowed and predicting no change gives 0.70. A change of insulator was 0.69 eV off for electrons, against 0.64, and 0.87 for holes, against 0.92. Without silica, both were about twice as far off as predicting no change. Against internal photoemission, the conduction edges of insulators other than silica lay 0.5 eV too low on silicon, on average, and 0.5 eV too high on germanium. Barriers for holes were 0.7 eV too high on average, and Al₂O₃'s and HfO₂'s on silicon 0.9 to 2.3 eV too high. Nine of the alloy channels weren't compared, SiGe among them. The channel's gap, which the barrier for electrons subtracts, is unchecked, as are the density, the permittivity and the bonds.", "properties": {}}, "caveats": ["By our own rule, a cell is partly crystallised if its cations' strongest Bragg peak is over half a perfect crystal's. Glassy ones have 0.15 to 0.4 of it, and some lie between.", "The hybrid's gaps of these glasses can miss those of real films by about 2 eV either way. Silica's is 9.9 eV against a measured 8.9 (Afanas'ev and Stesmans, 2000)."], "quench_ps": 13.8, "partly_crystallised": false, "density_g_cm3": 3.589, "optical_permittivity_zz": 4.946, "gap_ev": {"r2scan": 2.716, "hse06": 3.729, "dielectric_dependent_pbe0": 4.079, "dielectric_dependent_pbe0_with_vibrations": 3.841}, "cations": {"Ti": {"anions_around": 5.25, "median_bond_angstrom": 1.919}, "Zr": {"anions_around": 6.25, "median_bond_angstrom": 2.14}}, "largest_force_left_ev_angstrom": 0.446, "structure_from_learned_potential": {"lattice_angstrom": [[11.194, 0.0, 0.0], [0.0, 11.194, 0.0], [0.0, 0.0, 11.194]], "sites_fractional": [["O", 0.7095, 0.9624, 0.4337], ["O", 0.5896, 0.5575, 0.5339], ["O", 0.8308, 0.0747, 0.6279], ["O", 0.4058, 0.0947, 0.1423], ["O", 0.1206, 0.496, 0.3435], ["O", 0.9403, 0.9181, 0.0856], ["Ti", 0.9843, 0.3187, 0.8251], ["Ti", 0.2704, 0.5765, 0.3651], ["Ti", 0.7595, 0.3636, 0.4567], ["Ti", 0.0456, 0.3638, 0.3689], ["Ti", 0.5338, 0.0237, 0.073], ["Ti", 0.0716, 0.7209, 0.7783], ["Ti", 0.2351, 0.8653, 0.2753], ["N", 0.9006, 0.0548, 0.2955], ["O", 0.9366, 0.9925, 0.8403], ["O", 0.5771, 0.1205, 0.5873], ["Ti", 0.9138, 0.7265, 0.5213], ["N", 0.6433, 0.0597, 0.2283], ["O", 0.5145, 0.8591, 0.6051], ["Ti", 0.998, 0.2812, 0.0848], ["O", 0.49, 0.9658, 0.9281], ["O", 0.6976, 0.3854, 0.0749], ["Zr", 0.9296, 0.7672, 0.2029], ["Ti", 0.2797, 0.4273, 0.0961], ["O", 0.4533, 0.4662, 0.7781], ["O", 0.0472, 0.1962, 0.9168], ["O", 0.0202, 0.6258, 0.6031], ["O", 0.2555, 0.5486, 0.9607], ["O", 0.3213, 0.1249, 0.5314], ["Zr", 0.5016, 0.8472, 0.7962], ["Zr", 0.0501, 0.0279, 0.989], ["Ti", 0.3385, 0.5818, 0.8281], ["O", 0.5756, 0.1947, 0.9989], ["Ti", 0.8488, 0.0365, 0.454], ["O", 0.6597, 0.7203, 0.9339], ["O", 0.4885, 0.9902, 0.4035], ["N", 0.0411, 0.0812, 0.4889], ["O", 0.5766, 0.7402, 0.3942], ["Ti", 0.483, 0.3032, 0.8991], ["O", 0.4224, 0.5156, 0.3521], ["O", 0.4852, 0.223, 0.3488], ["N", 0.8181, 0.6436, 0.1139], ["O", 0.5744, 0.6727, 0.7218], ["Ti", 0.7398, 0.5105, 0.1718], ["O", 0.6996, 0.459, 0.336], ["O", 0.1456, 0.1211, 0.6983], ["O", 0.0683, 0.669, 0.145], ["Ti", 0.7285, 0.266, 0.976], ["O", 0.2596, 0.5363, 0.5253], ["O", 0.6337, 0.336, 0.8249], ["Ti", 0.7464, 0.6969, 0.7957], ["O", 0.3893, 0.7269, 0.8633], ["O", 0.9281, 0.8886, 0.5274], ["Ti", 0.4533, 0.0231, 0.5642], ["O", 0.3768, 0.9779, 0.7201], ["O", 0.2628, 0.8222, 0.1242], ["O", 0.9507, 0.3382, 0.2313], ["N", 0.6044, 0.6068, 0.1854], ["O", 0.124, 0.75, 0.9241], ["O", 0.7184, 0.1303, 0.828], ["Ti", 0.6749, 0.7375, 0.0994], ["O", 0.3092, 0.3123, 0.2078], ["O", 0.9093, 0.4027, 0.4657], ["O", 0.3656, 0.2119, 0.8327], ["O", 0.2762, 0.5671, 0.1803], ["O", 0.9059, 0.692, 0.3706], ["Ti", 0.6122, 0.8895, 0.297], ["Ti", 0.2776, 0.0812, 0.7985], ["Ti", 0.1981, 0.6841, 0.0619], ["Ti", 0.8005, 0.0158, 0.1618], ["O", 0.419, 0.3926, 0.0106], ["O", 0.6775, 0.3545, 0.6012], ["Ti", 0.7715, 0.9823, 0.8672], ["Zr", 0.0068, 0.0001, 0.6608], ["O", 0.8951, 0.3587, 0.9568], ["Ti", 0.7328, 0.1994, 0.6787], ["O", 0.1514, 0.2242, 0.3534], ["Ti", 0.6092, 0.4812, 0.704], ["O", 0.8717, 0.2782, 0.7169], ["O", 0.7536, 0.2001, 0.4352], ["O", 0.0744, 0.8875, 0.2886], ["Ti", 0.5664, 0.5746, 0.3506], ["O", 0.2124, 0.005, 0.9215], ["O", 0.5317, 0.8636, 0.1545], ["Ti", 0.0682, 0.0646, 0.3123], ["N", 0.7547, 0.8474, 0.22], ["O", 0.9057, 0.7226, 0.8072], ["O", 0.7435, 0.5338, 0.7695], ["O", 0.1016, 0.8561, 0.6994], ["O", 0.1266, 0.3721, 0.0632], ["O", 0.7668, 0.7192, 0.5977], ["Ti", 0.3476, 0.1728, 0.2714], ["O", 0.8342, 0.1587, 0.056], ["O", 0.2732, 0.7386, 0.3717], ["O", 0.6938, 0.8769, 0.7742], ["Ti", 0.168, 0.1848, 0.5287], ["Ti", 0.6036, 0.1202, 0.3819], ["Ti", 0.1315, 0.5024, 0.618], ["O", 0.1194, 0.3438, 0.5421], ["O", 0.7083, 0.9613, 0.013], ["O", 0.0712, 0.1305, 0.1405], ["O", 0.2077, 0.6141, 0.7336], ["O", 0.2516, 0.0266, 0.3053], ["O", 0.0875, 0.4228, 0.7616], ["Ti", 0.6069, 0.7242, 0.5626]]}, "structure_after_r2scan": {"lattice_angstrom": [[11.45, 0.299, -0.057], [0.299, 10.752, 0.098], [-0.057, 0.098, 11.241]], "sites_fractional": [["O", 0.7091, 0.9638, 0.4343], ["O", 0.6253, 0.5453, 0.494], ["O", 0.851, 0.0702, 0.6107], ["O", 0.4134, 0.0842, 0.1461], ["O", 0.1331, 0.5115, 0.4029], ["O", 0.9482, 0.9252, 0.0838], ["Ti", 0.9056, 0.3912, 0.8401], ["Ti", 0.2965, 0.5799, 0.3683], ["Ti", 0.7413, 0.4086, 0.4717], ["Ti", 0.0139, 0.4105, 0.3663], ["Ti", 0.528, 0.0095, 0.0554], ["Ti", 0.0609, 0.6752, 0.7852], ["Ti", 0.2242, 0.8705, 0.2697], ["N", 0.8932, 0.0637, 0.3013], ["O", 0.9295, 0.0018, 0.8309], ["O", 0.567, 0.1168, 0.5661], ["Ti", 0.9195, 0.6984, 0.5137], ["N", 0.6514, 0.0662, 0.2237], ["O", 0.522, 0.8485, 0.59], ["Ti", 0.0054, 0.3187, 0.0802], ["O", 0.4607, 0.9588, 0.9183], ["O", 0.6856, 0.3353, 0.1413], ["Zr", 0.938, 0.763, 0.1946], ["Ti", 0.287, 0.406, 0.1235], ["O", 0.4501, 0.4504, 0.7967], ["O", 0.0015, 0.2511, 0.9236], ["O", 0.0349, 0.6186, 0.6004], ["O", 0.3003, 0.548, 0.9858], ["O", 0.3174, 0.1299, 0.4956], ["Zr", 0.5063, 0.8405, 0.782], ["Zr", 0.0185, 0.0606, 0.9824], ["Ti", 0.3348, 0.5724, 0.8328], ["O", 0.5729, 0.1699, 0.986], ["Ti", 0.8565, 0.0042, 0.4559], ["O", 0.6513, 0.7164, 0.9146], ["O", 0.4841, 0.0036, 0.3798], ["N", 0.0574, 0.058, 0.488], ["O", 0.5928, 0.7434, 0.379], ["Ti", 0.473, 0.2933, 0.9076], ["O", 0.4471, 0.5269, 0.3303], ["O", 0.4974, 0.2389, 0.3418], ["N", 0.8334, 0.646, 0.0945], ["O", 0.5891, 0.6477, 0.7067], ["Ti", 0.7742, 0.4937, 0.1488], ["O", 0.7274, 0.4673, 0.3179], ["O", 0.1617, 0.0982, 0.6922], ["O", 0.0709, 0.6541, 0.1409], ["Ti", 0.7112, 0.2631, 0.0107], ["O", 0.3126, 0.5361, 0.5286], ["O", 0.632, 0.3625, 0.8846], ["Ti", 0.7535, 0.696, 0.7879], ["O", 0.3875, 0.7235, 0.8196], ["O", 0.9395, 0.8643, 0.527], ["Ti", 0.4526, 0.0191, 0.5458], ["O", 0.3832, 0.9787, 0.704], ["O", 0.2565, 0.8184, 0.1209], ["O", 0.9412, 0.4108, 0.2181], ["N", 0.6276, 0.596, 0.1518], ["O", 0.1344, 0.7112, 0.9177], ["O", 0.6977, 0.1302, 0.7932], ["Ti", 0.6892, 0.7386, 0.0801], ["O", 0.2905, 0.2923, 0.2439], ["O", 0.8951, 0.4336, 0.4805], ["O", 0.356, 0.2069, 0.8371], ["O", 0.2654, 0.5529, 0.2013], ["O", 0.9177, 0.6737, 0.3603], ["Ti", 0.6219, 0.8976, 0.2838], ["Ti", 0.2839, 0.0667, 0.8093], ["Ti", 0.2022, 0.6736, 0.0666], ["Ti", 0.8007, 0.017, 0.1615], ["O", 0.418, 0.349, 0.0394], ["O", 0.6568, 0.3629, 0.6342], ["Ti", 0.7652, 0.9884, 0.8578], ["Zr", 0.0222, 0.9801, 0.6648], ["O", 0.8452, 0.3952, 0.0027], ["Ti", 0.7483, 0.2017, 0.6553], ["O", 0.0859, 0.2558, 0.3767], ["Ti", 0.6165, 0.4702, 0.7512], ["O", 0.8633, 0.2887, 0.7138], ["O", 0.7353, 0.235, 0.4601], ["O", 0.07, 0.8855, 0.2875], ["Ti", 0.5884, 0.581, 0.3144], ["O", 0.1813, 0.0227, 0.9231], ["O", 0.5424, 0.8561, 0.1458], ["Ti", 0.0555, 0.0798, 0.3203], ["N", 0.7636, 0.847, 0.2138], ["O", 0.9007, 0.7297, 0.8117], ["O", 0.7696, 0.5169, 0.7879], ["O", 0.0988, 0.8241, 0.7096], ["O", 0.1408, 0.3885, 0.0636], ["O", 0.7738, 0.7061, 0.5934], ["Ti", 0.3684, 0.1455, 0.287], ["O", 0.8265, 0.1337, 0.026], ["O", 0.2871, 0.7473, 0.3719], ["O", 0.6947, 0.8779, 0.7623], ["Ti", 0.1677, 0.179, 0.533], ["Ti", 0.6133, 0.1376, 0.3847], ["Ti", 0.1715, 0.5023, 0.5821], ["O", 0.1479, 0.3393, 0.5948], ["O", 0.7008, 0.9436, 0.9994], ["O", 0.0451, 0.1633, 0.1401], ["O", 0.2045, 0.5615, 0.7389], ["O", 0.2339, 0.0397, 0.2921], ["O", 0.005, 0.5005, 0.819], ["Ti", 0.6201, 0.71, 0.5455]]}, "run_times": ["r²SCAN and HSE06 on the channel's crystal in our DFT code (8 atoms): 40 s on 16 vCPUs (AMD EPYC).", "melt and quench of the insulator on the channel with PET-MAD, 10 runs (225 atoms): 914 to 1,251 s each on 16 vCPUs (AMD EPYC, Intel Xeon).", "r²SCAN relaxation of the stack in our DFT code, 10 runs (225 atoms): 225 to 494 s each on 16 vCPUs (AMD EPYC, Intel Xeon).", "melt, quench and vibrations of the glass with PET-MAD, on its energy's gradient, 6 runs (105 atoms): 3,955 to 4,458 s each on 4 vCPUs (AMD EPYC).", "r²SCAN relaxation of the glass in our DFT code, 6 runs (105 atoms): 300 to 602 s each on 16 vCPUs (AMD EPYC).", "levels of the glass in our DFT code, once with HSE06 and twice with dielectric-dependent PBE0, 6 runs (105 atoms): 287 to 368 s each on 16 vCPUs (AMD EPYC)."]}